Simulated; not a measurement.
{"formula": "Mg7Si4O14(OH)2", "space_group": "C2", "property": "the elastic constants, and the bulk, shear and Young's moduli, in a hybrid", "method": {"name": "small strains in a hybrid, starting from the crystal as relaxed in HSEsol", "program": "dft", "run_in": "HSEsol", "as_run": ["The DFT code strained the relaxed crystal in HSEsol. Its stresses are corrected for a coarse k-mesh by runs of r²SCAN."], "by_quantity": ["elastic constant C₁₁, elastic constant C₁₂, elastic constant C₁₃, elastic constant C₃₃, elastic constant C₄₄, elastic constant C₆₆: HSEsol; in the model cell's axes, which needn't be the real crystal's"], "in_general": "The crystal is strained slightly along each independent direction, in the hybrid that relaxed it and its own magnetic order. Each cell's atoms are relaxed on a coarse k-mesh, and r²SCAN's change of stress on a fine one corrects for that, except in a magnetic or correlated insulator, or where a strain nearly closes r²SCAN's gap. The moduli are Hill's means at 0 K. The DFT code relaxes the crystal and each strained cell's atoms, and gives the stresses. Our own scripts combine them and fit the constants.", "caveats": ["Real hydrous wadsleyite has its Mg vacancies mostly on one site, at random, with H on the O beside them. This is an ordered model of it."]}, "notes": ["The DFT code strained the relaxed crystal in HSEsol. Its stresses are corrected for a coarse k-mesh by runs of r²SCAN."], "structure": {"cell": {"a": 10.131, "b": 11.525, "c": 5.632, "beta": 126.48}, "sites": [["Mg", "2a", 0, 0, 0], ["Mg", "2a", 0, 0.2679, 0], ["Mg", "2b", 0, -0.0084, 0.5], ["Mg", "4c", 0.2217, 0.6336, 0.9804], ["Mg", "4c", 0.2279, 0.3776, -0.051], ["H", "4c", 0.0688, 0.1689, 0.4142], ["Si", "4c", 0.1371, 0.5047, 0.3814], ["Si", "4c", 0.134, 0.7605, 0.3888], ["O", "4c", 0.0106, 0.3994, 0.2512], ["O", "4c", 0.0039, 0.8684, 0.2521], ["O", "4c", 0.0175, 0.1285, 0.7666], ["O", "4c", 0.0343, 0.6322, 0.2865], ["O", "4c", 0.2491, 0.5064, 0.2591], ["O", "4c", 0.2513, 0.5084, 0.7436], ["O", "4c", 0.2425, 0.7533, 0.2662], ["O", "4c", 0.2474, 0.7592, 0.7501]], "relaxed_in": "HSEsol", "starting_structure": "a guess, made by putting two H in place of one Mg in eight in wadsleyite from the Crystallography Open Database"}, "values": {"bulk_modulus_in_GPa": 151, "shear_modulus_in_GPa": 97, "Young's_modulus_in_GPa": 240}, "notes_on_the_results": {"notes": ["Elastic constants in GPa (atoms relaxed under strains of about 1%, x along a and y in the plane of a and b): C₁₁ = 272, C₁₂ = 70.7, C₁₃ = 93.7, C₂₂ = 308, C₂₃ = 78.6, C₃₃ = 296, C₄₄ = 94.2, C₅₅ = 97.4, C₆₆ = 88.7, C₁₅ = −22.0, C₂₅ = 12.3, C₃₅ = −13.9, C₄₆ = 2.0.", "A polycrystal, by Hill's mean: bulk modulus 151 GPa, shear modulus 97.3 GPa, Young's modulus 240 GPa, Poisson's ratio 0.23.", "Held at HSEsol's lattice and not its own, and with its atoms relaxed, r²SCAN gives a bulk modulus of 161 GPa and a shear modulus of 101 GPa."]}, "run_times": {"this_calculation": ["r²SCAN relaxation in a fixed cell for the elastic constants, 9 runs (29 atoms, 72 k-points): from 16 s (4 steps) to 50 s (5 steps) on 16 vCPUs, summing to 4.2 min.", "HSEsol relaxation in a fixed cell for the elastic constants, 8 runs (29 atoms, 12 k-points): from 72 s (4 steps) to 3.3 min (5 steps) on 16 vCPUs, summing to 17 min.", "r²SCAN single point for the elastic constants, 10 runs (29 atoms): from 9 s (12 k-points) to 31 s (72 k-points) on 4 vCPUs (Intel Xeon), summing to 2.5 min.", "r²SCAN single point for the elastic constants, 6 runs (29 atoms, 72 k-points): 6 to 13 s each on 16 vCPUs, summing to 60 s.", "Together these used 6.0 vCPU-hours."]}}